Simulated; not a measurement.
{"series": "Hf0.5Zr0.5O2 with n Ca on cation sites and n anion vacancies, in a cell of 32 formula units, as a (001) film at +2% strain", "what_changes": "the number n", "about": "These values are gathered from the members' own records, and the series may have further members that aren't given here. A pair of members is compared in the methods that have both. The methods disagree on it if two put it in opposite orders, each by more than any stated margin, and it's otherwise too close to tell if one is within that margin. Signs are counted likewise. A percentage is null where the mean size is within the margin. Agreement between methods doesn't show that they're right.", "quantities": [{"quantity": "the monoclinic (P2₁/c) phase's energy over that of the polar phase in the film's named orientation, in meV per formula unit", "methods_and_checks": ["DFT, from structures that the learned potential PET-MAD proposed. Each semilocal functional has its own relaxations, and any other method is a single point on those of r²SCAN+rVV10. A film is a bulk cell, strained from its own composition's stress-free polar phase. This phase takes its lowest orientation on that plane in r²SCAN+rVV10, while the polar one that it's set against isn't turned. The other methods mostly keep that orientation, which needn't be their lowest. The nearest checks against measurements follow, for r²SCAN+rVV10. The tetragonal phase's energy over the monoclinic's at 0 K, against the heats of that change in hot HfO2 and ZrO2: 28% too high on 2 values (mark 30%); the change is 98% off. This missed our marks. Whether the dopants with which one lab found a high remanent polarisation (Y, La, Sr, Ba, Nd, Sm and Er) favour polar over monoclinic HfO2, at 6.25%, more than those with a low one (Al, Ga, In, Mg, Co and Ni): 42 of 42 pairs go the right way. This met our marks. The order within either group wasn't tested. Which way HfO2's phases move with more Y, Sr, Ba, Mg or Ce, against experiment: 5 of 6 go the right way. This met our marks. The wrong one is Mg's."], "members": [{"member": "n = 0 (Hf16Zr16O64)", "r²SCAN+rVV10": -70.7, "r²SCAN": -87.9, "PBEsol": -87.8, "LDA": -76.8, "HSE06": -97.8}, {"member": "n = 1 (Zr16Hf15CaO63)", "r²SCAN+rVV10": -63.5, "r²SCAN": -79.7, "PBEsol": -79.6, "LDA": -68.9, "HSE06": -90.0}, {"member": "n = 2 (Hf15Zr15Ca2O62)", "r²SCAN": -68.9, "PBEsol": -69.2, "LDA": -58.5, "HSE06": -79.1}]}, {"quantity": "the best-oriented polar phase's energy over that of the polar phase in the film's named orientation, in meV per formula unit", "methods_and_checks": ["DFT, from structures that the learned potential PET-MAD proposed. Each semilocal functional has its own relaxations, and any other method is a single point on those of r²SCAN+rVV10. A film is a bulk cell, strained from its own composition's stress-free polar phase. This phase takes its lowest orientation on that plane in r²SCAN+rVV10, while the polar one that it's set against isn't turned. The other methods mostly keep that orientation, which needn't be their lowest. The nearest checks against measurements follow, for r²SCAN+rVV10. The tetragonal phase's energy over the monoclinic's at 0 K, against the heats of that change in hot HfO2 and ZrO2: 28% too high on 2 values (mark 30%); the change is 98% off. This missed our marks. Whether the dopants with which one lab found a high remanent polarisation (Y, La, Sr, Ba, Nd, Sm and Er) favour polar over monoclinic HfO2, at 6.25%, more than those with a low one (Al, Ga, In, Mg, Co and Ni): 42 of 42 pairs go the right way. This met our marks. The order within either group wasn't tested. Which way HfO2's phases move with more Y, Sr, Ba, Mg or Ce, against experiment: 5 of 6 go the right way. This met our marks. The wrong one is Mg's."], "members": [{"member": "n = 0 (Hf16Zr16O64)", "r²SCAN+rVV10": -12.2, "r²SCAN": -12.3, "PBEsol": -11.0, "LDA": -10.4, "HSE06": -11.6}, {"member": "n = 1 (Zr16Hf15CaO63)", "r²SCAN+rVV10": -15.2, "r²SCAN": -15.0, "PBEsol": -14.1, "LDA": -14.0, "HSE06": -14.1}, {"member": "n = 2 (Hf15Zr15Ca2O62)", "r²SCAN+rVV10": -18.1, "r²SCAN": -17.6, "PBEsol": -16.9, "LDA": -17.3, "HSE06": -16.1}], "agreement": {"margin": 2.0, "all methods": {"on_each_member's_sign": {"agree": 3, "disagree": 0}, "on_each_pair's_order": {"agree": 2, "disagree": 0, "too_close_to_tell": 1}}, "r²SCAN against r²SCAN+rVV10": {"on_each_member's_sign": {"agree": 3, "disagree": 0}, "on_each_pair's_order": {"agree": 3, "disagree": 0}, "mean_difference": 0.2, "mean_absolute_difference_as_percent_of_the_mean_size": 1.8, "mean_absolute_difference_in_changes_between_members_as_percent_of_their_mean_size": 10.2}, "PBEsol against r²SCAN+rVV10": {"on_each_member's_sign": {"agree": 3, "disagree": 0}, "on_each_pair's_order": {"agree": 3, "disagree": 0}, "mean_difference": 1.17, "mean_absolute_difference_as_percent_of_the_mean_size": 7.7, "mean_absolute_difference_in_changes_between_members_as_percent_of_their_mean_size": 1.7}, "LDA against r²SCAN+rVV10": {"on_each_member's_sign": {"agree": 3, "disagree": 0}, "on_each_pair's_order": {"agree": 3, "disagree": 0}, "mean_difference": 1.27, "mean_absolute_difference_as_percent_of_the_mean_size": 8.4, "mean_absolute_difference_in_changes_between_members_as_percent_of_their_mean_size": 16.9}, "HSE06 against r²SCAN+rVV10": {"on_each_member's_sign": {"agree": 3, "disagree": 0}, "on_each_pair's_order": {"agree": 2, "disagree": 0, "too_close_to_tell": 1}, "mean_difference": 1.23, "mean_absolute_difference_as_percent_of_the_mean_size": 8.1, "mean_absolute_difference_in_changes_between_members_as_percent_of_their_mean_size": 23.7}}}, {"quantity": "the polar phase's gap, in eV", "methods_and_checks": ["DFT, from structures that the learned potential PET-MAD proposed. Each semilocal functional has its own relaxations, and any other method is a single point on those of r²SCAN+rVV10. A film is a bulk cell, strained from its own composition's stress-free polar phase. The gap counts a defect's level. The nearest checks against measurements follow. The HSE06 gap, against a film of Hf0.5Zr0.5O2: 6% too high on 1 value (mark 10%). This met our marks."], "members": [{"member": "n = 0 (Hf16Zr16O64)", "r²SCAN+rVV10": 4.56, "r²SCAN": 4.59, "PBEsol": 4.03, "LDA": 4.04, "HSE06": 5.7}, {"member": "n = 1 (Zr16Hf15CaO63)", "r²SCAN+rVV10": 3.91, "r²SCAN": 3.99, "PBEsol": 3.52, "LDA": 3.47, "HSE06": 5.05}, {"member": "n = 2 (Hf15Zr15Ca2O62)", "r²SCAN+rVV10": 3.89, "r²SCAN": 3.97, "PBEsol": 3.5, "LDA": 3.46, "HSE06": 5.03}], "agreement": {"margin": 0.03, "all methods": {"on_each_member's_sign": {"agree": 3, "disagree": 0}, "on_each_pair's_order": {"agree": 2, "disagree": 0, "too_close_to_tell": 1}}, "r²SCAN against r²SCAN+rVV10": {"on_each_member's_sign": {"agree": 3, "disagree": 0}, "on_each_pair's_order": {"agree": 2, "disagree": 0, "too_close_to_tell": 1}, "mean_difference": 0.0633, "mean_absolute_difference_as_percent_of_the_mean_size": 1.5, "mean_absolute_difference_in_changes_between_members_as_percent_of_their_mean_size": 7.5}, "PBEsol against r²SCAN+rVV10": {"on_each_member's_sign": {"agree": 3, "disagree": 0}, "on_each_pair's_order": {"agree": 2, "disagree": 0, "too_close_to_tell": 1}, "mean_difference": -0.437, "mean_absolute_difference_as_percent_of_the_mean_size": 10.6, "mean_absolute_difference_in_changes_between_members_as_percent_of_their_mean_size": 20.9}, "LDA against r²SCAN+rVV10": {"on_each_member's_sign": {"agree": 3, "disagree": 0}, "on_each_pair's_order": {"agree": 2, "disagree": 0, "too_close_to_tell": 1}, "mean_difference": -0.463, "mean_absolute_difference_as_percent_of_the_mean_size": 11.2, "mean_absolute_difference_in_changes_between_members_as_percent_of_their_mean_size": 13.4}, "HSE06 against r²SCAN+rVV10": {"on_each_member's_sign": {"agree": 3, "disagree": 0}, "on_each_pair's_order": {"agree": 2, "disagree": 0, "too_close_to_tell": 1}, "mean_difference": 1.14, "mean_absolute_difference_as_percent_of_the_mean_size": 27.7, "mean_absolute_difference_in_changes_between_members_as_percent_of_their_mean_size": 0.0}}}, {"quantity": "the barrier to uniform reversal by the tetragonal structure, in meV per formula unit", "methods_and_checks": ["DFT, from structures that the learned potential PET-MAD proposed. Each semilocal functional has its own relaxations, and any other method is a single point on those of r²SCAN+rVV10. A film is a bulk cell, strained from its own composition's stress-free polar phase. A barrier is its top over the starting state, so it leaves out the larger climb from any lower structure on the way. Barriers have no measured values. The nearest checks against measurements follow, for r²SCAN+rVV10. The steepest slope of a uniform reversal's energy against its polarisation, on the route where it's least, against the coercive fields along c of (111) HfO2 films with Ce, Y or Zr: 7.7 times as large on 5 values (mark 50%). This missed our marks. Films switch by nuclei and moving walls."], "members": [{"member": "n = 0 (Hf16Zr16O64)", "note": "Its own record lists a doubt. In r²SCAN the band by the tetragonal structure falls into another phase, and has its top between two forms of that, so its top (46.3 meV per formula unit) isn't counted as this route's barrier. In LDA the band by the tetragonal structure falls into another phase, and has its top between two forms of that, so its top (61.6 meV per formula unit) isn't counted as this route's barrier.", "r²SCAN+rVV10": 61.0, "PBEsol": 60.6, "HSE06": 61.8}, {"member": "n = 1 (Zr16Hf15CaO63)", "note": "Its own record lists a doubt. In r²SCAN the band by the tetragonal structure settled on another way than in r²SCAN+rVV10, so its top (44.2 meV per formula unit) isn't counted as this route's barrier. In PBEsol the band by the tetragonal structure settled on another way than in r²SCAN+rVV10, so its top (46.7 meV per formula unit) isn't counted as this route's barrier. In LDA the band by the tetragonal structure settled on another way than in r²SCAN+rVV10, so its top (48.2 meV per formula unit) isn't counted as this route's barrier.", "r²SCAN+rVV10": 48.5, "HSE06": 49.6}, {"member": "n = 2 (Hf15Zr15Ca2O62)", "note": "No value, as the reversed state relaxed to a structure nearer to the monoclinic phase."}], "agreement": {"margin": 2.0, "all methods": {"on_each_member's_sign": {"agree": 2, "disagree": 0}, "on_each_pair's_order": {"agree": 1, "disagree": 0}}, "HSE06 against r²SCAN+rVV10": {"on_each_member's_sign": {"agree": 2, "disagree": 0}, "on_each_pair's_order": {"agree": 1, "disagree": 0}, "mean_difference": 0.95, "mean_absolute_difference_as_percent_of_the_mean_size": 1.7, "mean_absolute_difference_in_changes_between_members_as_percent_of_their_mean_size": 2.4}}}, {"quantity": "the barrier to uniform reversal across the cation planes, in meV per formula unit", "methods_and_checks": ["DFT, from structures that the learned potential PET-MAD proposed. Each semilocal functional has its own relaxations, and any other method is a single point on those of r²SCAN+rVV10. A film is a bulk cell, strained from its own composition's stress-free polar phase. A barrier is its top over the starting state, so it leaves out the larger climb from any lower structure on the way. Barriers have no measured values. The nearest checks against measurements follow, for r²SCAN+rVV10. The steepest slope of a uniform reversal's energy against its polarisation, on the route where it's least, against the coercive fields along c of (111) HfO2 films with Ce, Y or Zr: 7.7 times as large on 5 values (mark 50%). This missed our marks. Films switch by nuclei and moving walls."], "members": [{"member": "n = 0 (Hf16Zr16O64)", "r²SCAN+rVV10": 153.2, "r²SCAN": 173.6, "PBEsol": 155.6, "LDA": 142.1, "HSE06": 193.9}, {"member": "n = 1 (Zr16Hf15CaO63)", "r²SCAN+rVV10": 153.5, "r²SCAN": 171.2, "PBEsol": 154.5, "LDA": 143.9, "HSE06": 189.4}, {"member": "n = 2 (Hf15Zr15Ca2O62)", "r²SCAN+rVV10": 144.7, "r²SCAN": 158.7, "PBEsol": 144.2, "LDA": 137.2, "HSE06": 174.4}], "agreement": {"margin": 2.0, "all methods": {"on_each_member's_sign": {"agree": 3, "disagree": 0}, "on_each_pair's_order": {"agree": 2, "disagree": 0, "too_close_to_tell": 1}}, "r²SCAN against r²SCAN+rVV10": {"on_each_member's_sign": {"agree": 3, "disagree": 0}, "on_each_pair's_order": {"agree": 2, "disagree": 0, "too_close_to_tell": 1}, "mean_difference": 17.4, "mean_absolute_difference_as_percent_of_the_mean_size": 11.5, "mean_absolute_difference_in_changes_between_members_as_percent_of_their_mean_size": 72.7}, "PBEsol against r²SCAN+rVV10": {"on_each_member's_sign": {"agree": 3, "disagree": 0}, "on_each_pair's_order": {"agree": 2, "disagree": 0, "too_close_to_tell": 1}, "mean_difference": 0.967, "mean_absolute_difference_as_percent_of_the_mean_size": 0.9, "mean_absolute_difference_in_changes_between_members_as_percent_of_their_mean_size": 33.0}, "LDA against r²SCAN+rVV10": {"on_each_member's_sign": {"agree": 3, "disagree": 0}, "on_each_pair's_order": {"agree": 2, "disagree": 0, "too_close_to_tell": 1}, "mean_difference": -9.4, "mean_absolute_difference_as_percent_of_the_mean_size": 6.2, "mean_absolute_difference_in_changes_between_members_as_percent_of_their_mean_size": 40.9}, "HSE06 against r²SCAN+rVV10": {"on_each_member's_sign": {"agree": 3, "disagree": 0}, "on_each_pair's_order": {"agree": 2, "disagree": 0, "too_close_to_tell": 1}, "mean_difference": 35.4, "mean_absolute_difference_as_percent_of_the_mean_size": 23.5, "mean_absolute_difference_in_changes_between_members_as_percent_of_their_mean_size": 125.0}}}, {"quantity": "the barrier on the lowest free path found, in meV per formula unit", "methods_and_checks": ["DFT, from structures that the learned potential PET-MAD proposed. Each semilocal functional has its own relaxations, and any other method is a single point on those of r²SCAN+rVV10. A film is a bulk cell, strained from its own composition's stress-free polar phase. A barrier is its top over the starting state, so it leaves out the larger climb from any lower structure on the way. On a free path the rows of atoms needn't reverse in step, so its barrier depends on the cell's size. The main method is r²SCAN+rVV10. The other methods have only the saddle that is highest in the main one. Barriers have no measured values. The nearest checks against measurements follow, for r²SCAN+rVV10. The steepest slope of a uniform reversal's energy against its polarisation, on the route where it's least, against the coercive fields along c of (111) HfO2 films with Ce, Y or Zr: 7.7 times as large on 5 values (mark 50%). This missed our marks. Films switch by nuclei and moving walls."], "members": [{"member": "n = 0 (Hf16Zr16O64)", "note": "Its rows are in step at its top. Its own record lists a doubt. In PET-MAD the free path passes through a structure 68 meV per formula unit below both polar states. The barrier that is given counts from the start, and the climb out of that structure is larger. On the free path HSE06 has only a point at the r²SCAN+rVV10 top, and is much lower there. Its own top may lie elsewhere on that path and be higher.", "r²SCAN+rVV10": 19.9, "r²SCAN": 12.5, "PBEsol": 17.5, "LDA": 27.0, "HSE06": 10.0}, {"member": "n = 1 (Zr16Hf15CaO63)", "note": "Its rows are in step at its top. Its own record lists a doubt. In PET-MAD the free path passes through a structure 62 meV per formula unit below both polar states. The barrier that is given counts from the start, and the climb out of that structure is larger. On the free path HSE06 has only a point at the r²SCAN+rVV10 top, and is much lower there. Its own top may lie elsewhere on that path and be higher.", "r²SCAN+rVV10": 15.7, "r²SCAN": 10.1, "PBEsol": 14.0, "LDA": 22.1, "HSE06": 7.8}, {"member": "n = 2 (Hf15Zr15Ca2O62)", "note": "Its rows are in step at its top. Not every route had a reversed state to search towards. Its own record lists a doubt. The structure found as the free path's top lies no higher than an end of its path in HSE06 (25.6 meV per formula unit), so it's no top there, and isn't given as a barrier.", "r²SCAN+rVV10": 32.0, "r²SCAN": 26.7, "PBEsol": 30.7, "LDA": 38.4}], "agreement": {"margin": 2.0, "all methods": {"on_each_member's_sign": {"agree": 3, "disagree": 0}, "on_each_pair's_order": {"agree": 3, "disagree": 0}}, "r²SCAN against r²SCAN+rVV10": {"on_each_member's_sign": {"agree": 3, "disagree": 0}, "on_each_pair's_order": {"agree": 3, "disagree": 0}, "mean_difference": -6.1, "mean_absolute_difference_as_percent_of_the_mean_size": 27.1, "mean_absolute_difference_in_changes_between_members_as_percent_of_their_mean_size": 12.9}, "PBEsol against r²SCAN+rVV10": {"on_each_member's_sign": {"agree": 3, "disagree": 0}, "on_each_pair's_order": {"agree": 3, "disagree": 0}, "mean_difference": -1.8, "mean_absolute_difference_as_percent_of_the_mean_size": 8.0, "mean_absolute_difference_in_changes_between_members_as_percent_of_their_mean_size": 6.7}, "LDA against r²SCAN+rVV10": {"on_each_member's_sign": {"agree": 3, "disagree": 0}, "on_each_pair's_order": {"agree": 3, "disagree": 0}, "mean_difference": 6.63, "mean_absolute_difference_as_percent_of_the_mean_size": 29.4, "mean_absolute_difference_in_changes_between_members_as_percent_of_their_mean_size": 4.3}, "HSE06 against r²SCAN+rVV10": {"on_each_member's_sign": {"agree": 2, "disagree": 0}, "on_each_pair's_order": {"agree": 1, "disagree": 0}, "mean_difference": -8.9, "mean_absolute_difference_as_percent_of_the_mean_size": 50.0, "mean_absolute_difference_in_changes_between_members_as_percent_of_their_mean_size": 47.6}}}, {"quantity": "the polarisation that reverses by the tetragonal structure, in μC/cm²", "methods_and_checks": ["DFT, from structures that the learned potential PET-MAD proposed. Each semilocal functional has its own relaxations, and any other method is a single point on those of r²SCAN+rVV10. A film is a bulk cell, strained from its own composition's stress-free polar phase. The nearest checks against measurements follow, for r²SCAN+rVV10. The polarisation by the tetragonal route, against spontaneous ones inferred from Y-doped HfO2 films: 12% off on 3 values (mark 20%). This met our marks. That polarisation, against √3 times the remanent one of (111) HfO2 films with Ce, Y or Zr: 2.1 times as large on 5 values (mark 20%); the changes are 46% off; 2 of 2 go the right way. This missed our marks. A remanent value counts only the part of a film that is polar and switches."], "members": [{"member": "n = 0 (Hf16Zr16O64)", "r²SCAN+rVV10": 46.0, "r²SCAN": 43.3, "PBEsol": 46.9, "LDA": 50.5}, {"member": "n = 1 (Zr16Hf15CaO63)", "r²SCAN+rVV10": 41.9, "r²SCAN": 39.4, "PBEsol": 42.9, "LDA": 46.1}, {"member": "n = 2 (Hf15Zr15Ca2O62)", "note": "No value, as the reversed state relaxed to a structure nearer to the monoclinic phase."}], "agreement": {"margin": 0.3, "all methods": {"on_each_member's_sign": {"agree": 2, "disagree": 0}, "on_each_pair's_order": {"agree": 1, "disagree": 0}}, "r²SCAN against r²SCAN+rVV10": {"on_each_member's_sign": {"agree": 2, "disagree": 0}, "on_each_pair's_order": {"agree": 1, "disagree": 0}, "mean_difference": -2.6, "mean_absolute_difference_as_percent_of_the_mean_size": 5.9, "mean_absolute_difference_in_changes_between_members_as_percent_of_their_mean_size": 4.9}, "PBEsol against r²SCAN+rVV10": {"on_each_member's_sign": {"agree": 2, "disagree": 0}, "on_each_pair's_order": {"agree": 1, "disagree": 0}, "mean_difference": 0.95, "mean_absolute_difference_as_percent_of_the_mean_size": 2.2, "mean_absolute_difference_in_changes_between_members_as_percent_of_their_mean_size": 2.4}, "LDA against r²SCAN+rVV10": {"on_each_member's_sign": {"agree": 2, "disagree": 0}, "on_each_pair's_order": {"agree": 1, "disagree": 0}, "mean_difference": 4.35, "mean_absolute_difference_as_percent_of_the_mean_size": 9.9, "mean_absolute_difference_in_changes_between_members_as_percent_of_their_mean_size": 7.3}}}, {"quantity": "the polarisation that reverses across the cation planes, in μC/cm²", "methods_and_checks": ["DFT, from structures that the learned potential PET-MAD proposed. Each semilocal functional has its own relaxations, and any other method is a single point on those of r²SCAN+rVV10. A film is a bulk cell, strained from its own composition's stress-free polar phase. The nearest checks against measurements follow, for r²SCAN+rVV10. The polarisation by the tetragonal route, against spontaneous ones inferred from Y-doped HfO2 films: 12% off on 3 values (mark 20%). This met our marks. That polarisation, against √3 times the remanent one of (111) HfO2 films with Ce, Y or Zr: 2.1 times as large on 5 values (mark 20%); the changes are 46% off; 2 of 2 go the right way. This missed our marks. A remanent value counts only the part of a film that is polar and switches."], "members": [{"member": "n = 0 (Hf16Zr16O64)", "r²SCAN+rVV10": 70.4, "r²SCAN": 72.5, "PBEsol": 69.8, "LDA": 68.1}, {"member": "n = 1 (Zr16Hf15CaO63)", "r²SCAN+rVV10": 68.6, "r²SCAN": 70.6, "PBEsol": 68.1, "LDA": 66.7}, {"member": "n = 2 (Hf15Zr15Ca2O62)", "r²SCAN+rVV10": 66.1, "r²SCAN": 67.9, "PBEsol": 65.8, "LDA": 64.5}], "agreement": {"margin": 0.3, "all methods": {"on_each_member's_sign": {"agree": 3, "disagree": 0}, "on_each_pair's_order": {"agree": 3, "disagree": 0}}, "r²SCAN against r²SCAN+rVV10": {"on_each_member's_sign": {"agree": 3, "disagree": 0}, "on_each_pair's_order": {"agree": 3, "disagree": 0}, "mean_difference": 1.97, "mean_absolute_difference_as_percent_of_the_mean_size": 2.9, "mean_absolute_difference_in_changes_between_members_as_percent_of_their_mean_size": 7.0}, "PBEsol against r²SCAN+rVV10": {"on_each_member's_sign": {"agree": 3, "disagree": 0}, "on_each_pair's_order": {"agree": 3, "disagree": 0}, "mean_difference": -0.467, "mean_absolute_difference_as_percent_of_the_mean_size": 0.7, "mean_absolute_difference_in_changes_between_members_as_percent_of_their_mean_size": 7.0}, "LDA against r²SCAN+rVV10": {"on_each_member's_sign": {"agree": 3, "disagree": 0}, "on_each_pair's_order": {"agree": 3, "disagree": 0}, "mean_difference": -1.93, "mean_absolute_difference_as_percent_of_the_mean_size": 2.8, "mean_absolute_difference_in_changes_between_members_as_percent_of_their_mean_size": 16.3}}}]}